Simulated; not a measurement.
{"property": "core-level binding energies and their shifts (XPS)", "surface": "bare bixbyite In₂O₃(111)", "species": "ZrCl4 (zirconium tetrachloride), after a reaction on the surface. It is split into Cl3Zr (bonded to the surface's In and O) and Cl (bonded to the surface's In). Within the adsorbate 1 Zr–Cl bond opened.", "structure_from": "r²SCAN+rVV10 in our DFT code relaxed it, after a search with a learned potential. That search was for the whole adsorbate and met this product on the way, so other products may lie lower, and the barrier to it wasn't calculated. In that functional it lies at -3.57 eV from the clean slab and the free adsorbate.", "series": ["Core levels of the products of the adsorption of compounds of Zr on bare bixbyite In₂O₃(111), changing the ligands", "Core levels of the products of the adsorption of the compounds MCl4 on bare bixbyite In₂O₃(111), changing the central atom M", "Core levels of the products of the adsorption of ZrCl4 on bare oxides, changing the oxide", "Core levels of the products of the adsorption of ZrCl4 on bixbyite In₂O₃(111), changing how the surface is ended"], "slab": "The slab was cut from the bulk crystal, with 3 trilayers, of which the lowest is held. Its back is bare and relaxed. Here its cell has 72 O, 48 In, Zr and 4 Cl in all, on 1.78 nm², which makes 0.56 of the added species per nm².", "definition": "A binding energy is the energy that takes one electron out of that atom's core shell, with the other electrons relaxed and the nuclei held, as in the main line of an X-ray photoelectron spectrum (XPS). It counts from the clean face's vacuum level, with the substrate's own lines held where they are on the clean face, as spectra are aligned in practice. A measured spectrum counts from the sample's Fermi level, and so lies several eV lower, so it's the distances between the lines here, the substrate's included, that compare with one. A shift is this line less the other, so that a positive one is a higher binding energy. Its initial-state part is the change in the depth of the shell's Kohn–Sham level without a hole, and its final-state part is the rest, which is negative where the hole is better screened. Satellites, multiplets and vibrations are left out.", "method": "Plane-wave PAW DFT in VASP 6.6.1, in r²SCAN, HSE06 and PBEsol, all on that one structure, with a cutoff of 450 eV, real-space projectors, Gaussian smearing of 0.05 eV, the Γ point, and the Coulomb kernel cut off across the vacuum. The PAW files are O, In_d, Zr_sv and Cl_GW. Each energy is the difference of two self-consistent total energies, with and without the hole (ΔSCF). The hole is spherical and has no spin, and the rest of the core is frozen. The runs have no spin. The electron leaves the slab. Our own classical correction turns the thin slab, with a hole in every cell, into a thick solid with one hole. It treats the hole as a charge in a layered dielectric (after Komsa and Pasquarello, Phys. Rev. Lett. 110, 095505, 2013), whose permittivity is the slab's own answer to a field in r²SCAN. With a hole the bands' fillings are held, with few or no empty bands, so VASP's warnings of too few bands and of their order are expected. The energy is minimised until a step gains under 3 meV, or for at most 16 steps (twice, if those still gain over 30), in PBEsol from the ground state's orbitals, and then in each other functional from the last one's. That aims at the state which grows out of the ground state, though where the hole pulls an empty level down, electrons can drift into it. Charges are Bader's, from critic2, and count the hole's own. They're only a rough guide to a shift, since a hole makes its atom's basin swell, and the border between two atoms of one element moves easily. So a species' gain of Bader electrons overstates what the hole draws from the slab, most of all where its atom is bonded to the surface. A bond here is a distance within about 0.4 Å of the sum of two covalent radii.", "scale": "The calculation gives only differences, so each functional is made to match one measured line of each element, which no shift depends on: Zr 3d5/2 at 178.8 eV from the Fermi level in zirconium (as given by the X-Ray Data Booklet), with HSE06 made to match r²SCAN on ZrCl4 gas instead; Cl 2p3/2 at 207.39 eV in HCl gas (as given by Beach, 1985); In 3d5/2 at 443.9 eV from the Fermi level in indium (as given by the X-Ray Data Booklet), with HSE06 made to match r²SCAN on InMe3 gas instead; O 1s at 539.9 eV in H2O gas (as given by Ozaki et al., 2016). ", "known_errors": "Our lab check was on OH, water and small molecules on oxides, half of them on TiO₂. r²SCAN missed 14 measured shifts between two lines of one element in one sample by 0.30 eV on average, or 11% of their mean size (HSE06 by 0.31 eV and PBEsol by 0.29 eV), and by 1.1 at most, and had the right sign in 14 of the 14 of 0.2 eV or more. It missed 4 distances between lines of unlike elements by 0.34 eV on average, or 0.16% (HSE06 by 0.26 eV and PBEsol by 0.53 eV), and by 0.5 at most. That met our own marks. It had no case like this one, with such a species on this sort of substrate, so these values' errors may be larger. A transition metal's own line in a compound is less sure: r²SCAN missed 6 measured shifts of Ti, Cr, Fe and Co between gases by 0.45 eV on average, or 18% (HSE06 by 0.30 eV). The scale of Zr and In is set in a metallic crystal, and carries over to other materials less well. On such scales r²SCAN's binding energies of gases were off from measurements by -0.1 to +0.1 eV for Sn, -1.2 to -0.3 eV for Ti, -1.1 to -0.3 eV for Cr, +0.3 to +0.4 eV for Fe and +0.2 to +0.9 eV for Co (at most 0.3%), and no other element was tested. A distance between such a line and another element's has that error too, and shifts between like compounds should be surer. On the molecules by which we chose the PAW files, r²SCAN's shifts differed on average from those of all-electron PySCF, whose whole core relaxes, by 0.05 eV for Zr (2%; 4 molecules; 0.05 eV in the final-state part alone), 0.09 eV for Cl (3%; 7 molecules; 0.03 eV in the final-state part alone), 0.04 eV for In (2%; 3 molecules; 0.08 eV in the final-state part alone) and 0.03 eV for O (2%; 8 molecules; 0.05 eV in the final-state part alone). In tests on a few insulators and semiconductors, a line moved by 0.03 eV on average and 0.16 at most with the holes twice as far apart, at the same coverage (21 holes, in PBEsol); by 0.03 eV on average and 0.10 at most with a thicker slab (9 holes, in PBEsol); by 0.01 eV on average and 0.08 at most with a finer k-mesh (15 holes, in PBEsol); by 0.03 eV on average and 0.13 at most with a cutoff of 600 eV and exact projectors (9 holes, in r²SCAN). Between our thin slabs of one compound, the distance of the substrate's own lines from each other varies by up to about 0.4 eV (0.7 in SrTiO₃). No shift of a surface species from a free molecule was checked against measurements, and such a one also has the error of the face's vacuum level. The lines are for this coverage, and include the field of the species in the other cells. In three PBEsol tests outside metals, a quarter of the coverage moved a line by 0.14 to 0.37 eV, or 14 to 27% of the species' change to the vacuum level. A line also depends on its structure: bonds 0.02 Å shorter moved one molecule's Hf 4f by 0.22 eV.", "substrate": {"about": "Its own lines are of a hole on one atom near the clean slab's middle, which is only 4 Å under its outermost atoms, moved by their initial-state shifts to the mean of that element's atoms there.", "binding_energy_eV": {"In 3d5/2": {"r²SCAN": 449.37, "HSE06": 449.38, "PBEsol": 449.3}, "O 1s": {"r²SCAN": 534.94, "HSE06": 534.9, "PBEsol": 535.11}}, "standard_deviation_of_those_atoms'_levels_in_r²SCAN_eV": {"In": 0.1, "O": 0.14}, "electronic_permittivity_in_the_slab's_middle_in_r²SCAN": 4.5, "change_of_the_vacuum_level_from_the_clean_face's_in_r²SCAN_eV": 0.77}, "lines": [{"line": "Zr 3d5/2", "atom": "Zr1", "which_is": "Zr in Cl3Zr, bonded to 3 Cl, and to 3 O of the surface", "atoms_like_it_with_itself": 1, "bond_lengths_ang": {"Cl": [2.34, 2.51, 2.63], "surface O": [2.04, 2.13, 2.34]}, "height_over_the_clean_face's_outermost_heavy_atom_ang": 1.0, "binding_energy_eV": {"r²SCAN": 187.42, "HSE06": 187.44, "PBEsol": 187.02}, "shifts": [{"from": "free ZrCl4's Zr bonded to 4 Cl", "eV": {"r²SCAN": -1.93, "HSE06": -1.91, "PBEsol": -1.93}, "initial-state_part_in_r²SCAN_eV": -0.65, "final-state_part_in_r²SCAN_eV": -1.28}], "in_r²SCAN": {"bader_charge_without_and_with_the_hole_e": [2.49, 2.46], "species'_gain_of_bader_electrons_with_the_hole": 0.55, "correction_for_the_hole's_images_already_included_eV": 1.88}}, {"line": "Cl 2p3/2", "atom": "Cl2", "which_is": "Cl, bonded to 2 In of the surface", "atoms_like_it_with_itself": 1, "bond_lengths_ang": {"surface In": [2.67, 2.82]}, "height_over_the_clean_face's_outermost_heavy_atom_ang": 0.8, "binding_energy_eV": {"r²SCAN": 203.33, "HSE06": 203.29, "PBEsol": 203.37}, "shifts": [{"from": "free ZrCl4's Cl bonded to Zr", "eV": {"r²SCAN": -2.66, "HSE06": -2.73, "PBEsol": -2.64}, "initial-state_part_in_r²SCAN_eV": -1.13, "final-state_part_in_r²SCAN_eV": -1.53}], "in_r²SCAN": {"bader_charge_without_and_with_the_hole_e": [-0.66, 0.02], "species'_gain_of_bader_electrons_with_the_hole": 0.27, "correction_for_the_hole's_images_already_included_eV": 1.8}}, {"line": "Cl 2p3/2", "atom": "Cl3", "which_is": "Cl in Cl3Zr, bonded to Zr, and to In of the surface", "atoms_like_it_with_itself": 2, "bond_lengths_ang": {"Zr": [2.51], "surface In": [2.75]}, "height_over_the_clean_face's_outermost_heavy_atom_ang": 1.9, "binding_energy_eV": {"r²SCAN": 203.79, "HSE06": 203.79, "PBEsol": 203.8}, "shifts": [{"from": "free ZrCl4's Cl bonded to Zr", "eV": {"r²SCAN": -2.21, "HSE06": -2.23, "PBEsol": -2.21}, "initial-state_part_in_r²SCAN_eV": -0.98, "final-state_part_in_r²SCAN_eV": -1.23}], "in_r²SCAN": {"bader_charge_without_and_with_the_hole_e": [-0.66, 0.04], "species'_gain_of_bader_electrons_with_the_hole": 0.25, "range_of_the_like_atoms'_initial-state_shifts_from_this_one_eV": [0.0, 0.26], "correction_for_the_hole's_images_already_included_eV": 1.96}}, {"line": "Cl 2p3/2", "atom": "Cl4", "which_is": "Cl in Cl3Zr, bonded to Zr", "atoms_like_it_with_itself": 1, "bond_lengths_ang": {"Zr": [2.34]}, "height_over_the_clean_face's_outermost_heavy_atom_ang": 2.8, "binding_energy_eV": {"r²SCAN": 203.64, "HSE06": 203.63, "PBEsol": 203.69}, "shifts": [{"from": "free ZrCl4's Cl bonded to Zr", "eV": {"r²SCAN": -2.36, "HSE06": -2.4, "PBEsol": -2.32}, "initial-state_part_in_r²SCAN_eV": -1.22, "final-state_part_in_r²SCAN_eV": -1.14}], "in_r²SCAN": {"bader_charge_without_and_with_the_hole_e": [-0.59, 0.1], "species'_gain_of_bader_electrons_with_the_hole": 0.28, "correction_for_the_hole's_images_already_included_eV": 2.03}}, {"line": "In 3d5/2", "atom": "In5", "which_is": "surface In bonded to 5 O, and to Cl of the species", "atoms_like_it_with_itself": 1, "bond_lengths_ang": {"O": [2.12, 2.14, 2.19, 2.19, 2.23], "species Cl": [2.82]}, "height_over_the_clean_face's_outermost_heavy_atom_ang": -0.8, "binding_energy_eV": {"r²SCAN": 449.29, "HSE06": 449.28, "PBEsol": 449.24}, "shifts": [{"from": "the substrate's own line", "eV": {"r²SCAN": -0.08, "HSE06": -0.1, "PBEsol": -0.06}, "initial-state_part_in_r²SCAN_eV": -0.18, "final-state_part_in_r²SCAN_eV": 0.1}], "in_r²SCAN": {"bader_charge_without_and_with_the_hole_e": [1.9, 2.31], "correction_for_the_hole's_images_already_included_eV": 1.7}}, {"line": "In 3d5/2", "atom": "In6", "which_is": "surface In bonded to 5 O, and to Cl of the species", "atoms_like_it_with_itself": 3, "bond_lengths_ang": {"O": [2.09, 2.14, 2.15, 2.2, 2.27], "species Cl": [2.6]}, "height_over_the_clean_face's_outermost_heavy_atom_ang": -1.1, "binding_energy_eV": {"r²SCAN": 449.84, "HSE06": 449.85, "PBEsol": 449.72}, "shifts": [{"from": "the substrate's own line", "eV": {"r²SCAN": 0.47, "HSE06": 0.47, "PBEsol": 0.42}, "initial-state_part_in_r²SCAN_eV": 0.44, "final-state_part_in_r²SCAN_eV": 0.03}], "in_r²SCAN": {"bader_charge_without_and_with_the_hole_e": [1.88, 2.31], "range_of_the_like_atoms'_initial-state_shifts_from_this_one_eV": [-0.03, 0.16], "correction_for_the_hole's_images_already_included_eV": 1.72}}, {"line": "O 1s", "atom": "O7", "which_is": "surface O bonded to 3 In, and to Zr of the species", "atoms_like_it_with_itself": 3, "bond_lengths_ang": {"In": [2.23, 2.28, 2.48], "species Zr": [2.04]}, "height_over_the_clean_face's_outermost_heavy_atom_ang": -0.2, "binding_energy_eV": {"r²SCAN": 535.33, "HSE06": 535.29, "PBEsol": 535.46}, "shifts": [{"from": "the substrate's own line", "eV": {"r²SCAN": 0.39, "HSE06": 0.38, "PBEsol": 0.35}, "initial-state_part_in_r²SCAN_eV": 0.31, "final-state_part_in_r²SCAN_eV": 0.08}], "in_r²SCAN": {"bader_charge_without_and_with_the_hole_e": [-1.28, -0.82], "range_of_the_like_atoms'_initial-state_shifts_from_this_one_eV": [-0.08, 0.11], "correction_for_the_hole's_images_already_included_eV": 1.78}}], "agreement_of_the_functionals": {"shifts_whose_sign_they_agree_on": 6, "shifts_whose_sign_they_disagree_on": 0, "other_shifts_within_0.1_eV_of_zero_in_one_or_more": 1, "their_mean_span": "0.05 eV, or 3% of the shifts' mean size"}, "clean_face's_top_atoms'_binding_energies_in_r²SCAN_eV": ["O bonded to 3 In, 0.0 Å deep: 534.11", "In bonded to 6 O, 0.8 Å deep: 448.85", "In bonded to 6 O, 1.1 Å deep: 449.18", "In bonded to 5 O, 0.9 Å deep: 449.55", "O bonded to 4 In, 1.8 Å deep: 534.76", "O bonded to 3 In, 0.4 Å deep: 534.51", "O bonded to 3 In, 0.5 Å deep: 534.94"], "structure": {"about": "In Å, with z along the outward normal. The atoms with lines are numbered, and the rest of the species and the slab's nearest atoms follow.", "cell_ang": [[14.324, 0.0, 0.0], [-7.162, 12.405, 0.0], [0.0, 0.0, 21.0]], "atoms": ["Zr1 0.00 0.00 0.00", "Cl2 -3.28 3.73 -0.22", "Cl3 2.02 -1.17 0.91", "Cl4 -0.34 1.46 1.80", "In5 -1.47 5.21 -1.79", "In6 -1.89 -1.17 -2.11", "O7 1.36 0.89 -1.23", "Cl -2.13 -1.47 0.46", "O -2.05 -3.18 -2.64", "O 0.15 4.08 -1.02", "O -1.33 0.85 -1.43", "O -1.54 -0.87 -4.20", "O -1.55 7.29 -1.29", "O -3.81 -0.21 -2.31", "O -1.78 3.35 -2.90", "O -3.39 5.79 -2.66", "O 0.22 6.01 -3.02", "In 0.05 2.37 -2.26", "O 0.17 -1.84 -1.43", "In 2.19 -1.15 -1.83", "In 3.37 2.17 -1.92", "In -3.22 1.93 -2.18", "O 3.83 0.18 -2.46", "O 1.89 3.11 -3.08", "O -5.02 2.93 -2.57", "In -5.33 5.11 -2.04", "In -1.51 -3.04 -4.77", "O 3.81 -2.44 -1.55", "In -3.58 -0.36 -4.83", "In 1.86 5.08 -1.78", "In 0.32 8.02 -2.06", "In -3.47 7.89 -1.88"]}, "run_times": ["the ground state of a slab in VASP, in PBEsol and then r²SCAN and then HSE06, with its answer to a field (125 atoms): 5,705 s on 16 vCPUs (AMD EPYC).", "a core hole of a slab in VASP, in PBEsol and then r²SCAN and then HSE06, 7 runs (125 atoms): 2,274 to 3,526 s each on 16 vCPUs (AMD EPYC, Intel Xeon)."]}